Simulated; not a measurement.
{"formula": "Ti2Nb4Ge3C3", "space_group": "C2/c", "property": "electric field gradients and quadrupole couplings", "method": {"name": "r²SCAN", "program": "dft", "known_error": "In our tests on 74 crystals, 83 quadrupole couplings of various elements lay typically 10% from the measured ones, and within 25% four times in five, though small ones can be far off."}, "notes": ["The gradients are for atoms at rest. Vzz is the tensor's principal value of largest size. A coupling is the size of eQVzz/h, for the isotope's tabulated quadrupole moment Q (Stone, IAEA, INDC(NDS)-0833, 2021). A site's number counts its element's sites in the structure's order."], "caution": "Some of these results are doubtful; see the notes after them.", "structure": {"cell": {"a": 9.538, "b": 5.514, "c": 13.143, "beta": 104.01}, "sites": [["Ti", "8f", 0.0531, 0.0829, 0.9105], ["Nb", "8f", 0.1144, 0.4156, 0.0932], ["Nb", "8f", 0.2195, 0.417, 0.4068], ["Ge", "4e", 0, 0.5988, 0.25], ["Ge", "8f", 0.1592, 0.076, 0.2501], ["C", "4c", 0.25, 0.25, 0], ["C", "8f", 0.0816, 0.2449, 0.5]], "relaxed_in": "r²SCAN", "starting_structure": "a calculated one from the Open Quantum Materials Database"}, "values": {"sites": {"Ti": {"Vzz_1e21_V_per_m2": -0.37, "asymmetry": 0.2, "isotope": "49Ti", "quadrupole_coupling_size_MHz": 2.19, "highest_NQR_line_MHz": 0.468}, "Nb1": {"Vzz_1e21_V_per_m2": 1.51, "asymmetry": 0.59, "Vzz_axis": "at 61° to its shortest bond (to C)", "isotope": "93Nb", "quadrupole_coupling_size_MHz": 11.7, "highest_NQR_line_MHz": 1.89}, "Nb2": {"Vzz_1e21_V_per_m2": 1.46, "asymmetry": 0.65, "Vzz_axis": "at 60° to its shortest bond (to C)", "isotope": "93Nb", "quadrupole_coupling_size_MHz": 11.3, "highest_NQR_line_MHz": 1.82}, "Ge1": {"Vzz_1e21_V_per_m2": -17.3, "asymmetry": 0.2, "isotope": "73Ge", "quadrupole_coupling_size_MHz": 81.9, "highest_NQR_line_MHz": 13.6}, "Ge2": {"Vzz_1e21_V_per_m2": -17.2, "asymmetry": 0.22, "isotope": "73Ge", "quadrupole_coupling_size_MHz": 81.4, "highest_NQR_line_MHz": 13.5}, "C1": {"Vzz_1e21_V_per_m2": -0.08, "asymmetry": 0.74}, "C2": {"Vzz_1e21_V_per_m2": 0.11, "asymmetry": 0.97}}}, "ground_state": {"method": "r²SCAN", "program": "dft", "energy_above_hull_meV_per_atom": 23, "magnetic_order": "none"}, "notes_on_the_results": {"notes": ["By Löwdin's projections, Nb1's d orbitals hold 4.18 electrons, and dxy + dx²−y² − (dxz + dyz)/2 − dz² is −0.01, with z along the axis of Vzz; Nb2's d orbitals hold 4.18 electrons, and dxy + dx²−y² − (dxz + dyz)/2 − dz² is −0.01, with z along the axis of Vzz. These counts move charge from anions to cations, so they compare only between sites with like neighbours, and to about 0.03 electron. A positive imbalance makes Vzz more positive, but uneven p orbitals, which aren't counted, often outweigh it.", "At Ti, Ge1, Ge2, C1 and C2, a coarser mesh of k-points may change the gradient by up to a quarter, or by 0.04 × 10²¹ V/m² where it is small.", "Where the asymmetry is near 1, Vzz's sign and axis say little."]}, "run_times": {"this_property": ["r²SCAN single point with electric field gradients, 2 runs (24 atoms): 24 s (300 k-points) and 47 s (576 k-points) on 16 vCPUs (AMD EPYC).", "r²SCAN single point (24 atoms, 300 k-points): 34 s on 16 vCPUs (AMD EPYC).", "Together these used 28 vCPU-minutes."]}}